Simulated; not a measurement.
{"formula": "ZrGa2", "space_group": "Cmmm", "property": "phonon spectrum", "method": {"name": "harmonic phonons by finite displacements in r²SCAN", "program": "The DFT code for the forces and phonopy 4.13 for the interpolation, with our own scripts for the force constants and sums", "known_error": "In our tests on crystals that r²SCAN makes metals without moments, the entropy at 298 K was typically 2% from the measured one and at worst 13% too low (13 crystals), the highest optical frequency at Γ, without any longitudinal shift, typically 4% and at worst 14% (14), and the zone's boundary wasn't tested."}, "notes": ["The force constants are from frozen waves at 12 distinct wavevectors, on a superlattice that is at least 11 Å across.", "The electrons are smeared by 0.15 eV, which weakens any anomaly that comes from the Fermi surface.", "The sums over the modes are given whether or not the crystal survives to each temperature, and leave out anharmonicity, thermal expansion and the electrons' part.", "The k-points can move a metal's low modes far: in our tests a denser mesh raised one by half in one metal, and made a large imaginary one real in another.", "An instability that the Fermi surface causes between the calculated wavevectors could be missed, as could a weak one to a uniform strain.", "The Debye temperature is that of a Debye spectrum with the same mean frequency, and can lie far from the usual one, which rests on the sound waves.", "The dispersion's lines are in the reciprocal axes of the conventional cell, and run from Γ up to the wave that doubles the primitive cell. A point with * is interpolated, which is least sure for the lowest branches, and can make a real mode imaginary.", "Wavevectors q are in the reciprocal axes of the conventional cell. After ≡ comes the shortest equivalent one.", "The remaining notes are on the crystal's structure and ground state.", "A real form can lie above another if it is made at high pressure or temperature. DFT can also misrank two forms, as r²SCAN puts rutile above anatase, and hcp Co above bcc."], "structure": {"cell": {"a": 3.98, "b": 12.92, "c": 4.131}, "sites": [["Zr", "4i", 0, 0.3506, 0], ["Ga", "2a", 0, 0, 0], ["Ga", "2c", 0.5, 0, 0.5], ["Ga", "4j", 0, 0.1789, 0.5]], "relaxed_in": "r²SCAN", "starting_structure": "a measured one from the Crystallography Open Database"}, "values": {"has_imaginary_modes": false, "highest_frequency_cm-1": 261, "optical_frequencies_at_gamma_cm-1": [105, 107, 125, 135, 145, 148, 159, 164, 187, 208, 215, 221, 226, 230, 245], "frequencies_at_zone_boundary_cm-1": {"q = (1/2, 1/2, 1/2)": [46, 84, 105, 105, 112, 120, 132, 135, 151, 158, 168, 169, 180, 216, 219, 233, 233, 260], "q = (1, 0, 0) ≡ (0, 1, 0)": [73, 73, 78, 82, 102, 105, 127, 129, 139, 159, 178, 184, 188, 201, 231, 233, 239, 246], "q = (1, 0, 1/2) ≡ (0, 1, 1/2)": [87, 102, 109, 112, 119, 134, 139, 146, 146, 166, 171, 171, 180, 187, 205, 221, 227, 237], "q = (0, 0, 1/2)": [92, 101, 109, 109, 114, 119, 139, 142, 142, 161, 173, 182, 186, 192, 211, 222, 225, 229], "q = (1/2, 1/2, 0)": [94, 106, 107, 114, 122, 131, 135, 135, 155, 163, 177, 185, 187, 196, 210, 216, 231, 243]}, "dispersion_cm-1": {"(ζ, 0, 0)": {"ζ = 0": [0, 0, 0, 105, 107, 125, 135, 145, 148, 159, 164, 187, 208, 215, 221, 226, 230, 245], "ζ = 1/4*": [63, 77, 96, 112, 115, 116, 129, 150, 151, 151, 174, 180, 197, 201, 205, 232, 243, 243], "ζ = 1/2": [95, 105, 107, 120, 120, 127, 135, 137, 155, 163, 177, 185, 186, 196, 204, 221, 231, 242], "ζ = 3/4*": [75, 85, 88, 116, 118, 120, 141, 141, 146, 162, 162, 169, 202, 211, 221, 224, 231, 235], "ζ = 1": [73, 73, 78, 82, 102, 105, 127, 129, 139, 159, 178, 184, 188, 201, 231, 233, 239, 246]}, "(0, ζ, 0)": {"ζ = 0": [0, 0, 0, 105, 107, 125, 135, 145, 148, 159, 164, 187, 208, 215, 221, 226, 230, 245], "ζ = 1/4*": [20, 21, 32, 104, 107, 123, 134, 143, 144, 159, 169, 185, 203, 219, 220, 224, 235, 245], "ζ = 1/2": [39, 41, 62, 99, 103, 118, 131, 135, 143, 158, 177, 181, 195, 213, 225, 228, 241, 243], "ζ = 3/4*": [57, 60, 87, 90, 94, 112, 128, 130, 141, 159, 178, 184, 187, 206, 230, 230, 240, 245], "ζ = 1": [73, 73, 78, 82, 102, 105, 127, 129, 139, 159, 178, 184, 188, 201, 231, 233, 239, 246]}, "(0, 0, ζ)": {"ζ = 0": [0, 0, 0, 105, 107, 125, 135, 145, 148, 159, 164, 187, 208, 215, 221, 226, 230, 245], "ζ = 1/8*": [33, 35, 45, 106, 109, 120, 134, 144, 151, 159, 163, 180, 213, 214, 222, 223, 229, 241], "ζ = 1/4*": [63, 68, 88, 109, 111, 114, 128, 141, 157, 159, 161, 169, 212, 215, 218, 222, 227, 230], "ζ = 3/8*": [86, 95, 98, 111, 118, 119, 129, 140, 149, 160, 162, 174, 204, 204, 211, 222, 226, 228], "ζ = 1/2": [92, 101, 109, 109, 114, 119, 139, 142, 142, 161, 173, 182, 186, 192, 211, 222, 225, 229]}}, "density_of_states": {"bin_width_cm-1": 20, "percent_of_modes": [0, 0, 1, 4, 9, 13, 14, 13, 11, 9, 8, 13, 4, 0]}, "mean_frequency_cm-1": 158, "mean_frequency_by_element_cm-1": {"Zr": 174, "Ga": 149}, "debye_temperature_of_the_mean_frequency_K": 303, "widest_gap_cm-1": 0, "zero_point_energy_meV_per_atom": 29.3, "vibrational_free_energy_meV_per_atom": {"50 K": 29, "100 K": 25, "200 K": 6, "298 K": -24, "600 K": -160, "1000 K": -399}, "vibrational_entropy_J_per_K_mol_atoms": {"50 K": 2.9, "100 K": 11.1, "200 K": 24.8, "298 K": 34.0, "600 K": 50.9, "1000 K": 63.6}, "isochoric_heat_capacity_J_per_K_mol_atoms": {"50 K": 7.1, "100 K": 16.5, "200 K": 22.2, "298 K": 23.7, "600 K": 24.6, "1000 K": 24.8}, "isochoric_specific_heat_at_298_K_J_per_g_K": 0.308, "mean_on_site_force_constant_N_per_m": {"Zr": 178, "Ga": 102}, "rms_displacement_along_one_axis_at_298_K_Å": {"Zr": 0.066, "Ga": 0.086}, "rms_displacement_along_one_axis_at_0_K_Å": {"Zr": 0.035, "Ga": 0.043}, "rms_displacement_by_axis_at_298_K_Å": {"Zr": {"a": 0.066, "b": 0.065, "c": 0.068}, "Ga": {"a": 0.084, "b": 0.088, "c": 0.085}}}, "ground_state": {"method": "r²SCAN", "program": "dft", "energy_above_hull_meV_per_atom": 26, "magnetic_order": "none"}, "notes_on_the_results": {"notes": ["The zone's boundary is listed only where a wave doubles the cell. The softest mode there has 97% of its kinetic energy on Ga. Ga moves furthest.", "The spectrum has no gap wider than 6 cm⁻¹.", "The remaining notes are on the crystal's structure and ground state.", "The crystal lies 26 meV per atom above another structure of this formula, one from our own calculations in space group Imma."]}, "run_times": {"this_property": ["r²SCAN single point, 63 runs: from 12 s (6 atoms, 1,120 k-points) to 4.7 min (24 atoms, 280 k-points) on 16 vCPUs, summing to 1.9 h.", "phonopy, phonon spectrum and thermal properties from given force constants (6 atoms): 2 s on 4 vCPUs (AMD EPYC).", "phonopy, phonon density of states from given force constants (6 atoms): 1 s on 4 vCPUs (AMD EPYC).", "phonopy, phonon dispersion from given force constants (6 atoms): 1 s on 4 vCPUs (AMD EPYC).", "Together these used 30 vCPU-hours."]}}